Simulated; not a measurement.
{"formula": "HfTiAs2", "space_group": "P6_3mc", "property": "relaxed structure and formation energy", "method": {"name": "r²SCAN", "program": "dft", "known_error": "On compounds other than oxides and halides in our tests, it missed measured formation enthalpies by 0.06 eV per atom and volumes by 1.6% on average. Its competing phases and elements may have used any of our builds. Put on one zero, their energies agreed within 0.13 meV per atom in nine of ten, but about one magnetic run in fifty ended in another state."}, "notes": ["A learned potential took the relaxation's first steps, and DFT finished it. No distortion of lower symmetry was looked for, except any that an order of spins or orbitals brings, so the crystal may be unstable against one.", "The values with spin–orbit coupling rest on a further run, with no atom moved. All the others leave it out.", "The hull is built from a list of measured and predicted phases of these elements, in the same method. Most of those were relaxed by a learned potential and then loosely by DFT, which in a few left the potential's cell as it was.", "In our tests the cohesive energies of 22 transition metals missed by 0.4 eV per atom on average, and a compound carries its elements' errors in proportion.", "The states at the Fermi level are averaged over about 0.1 eV.", "A label such as As1 counts that element's sites, in the structure's order.", "The formation energy is relative to hcp Hf, ω-Ti (lower in r²SCAN than its usual form) and black As (not its usual form).", "Our list of phases has no other structure of this formula, so none was compared."], "structure": {"cell": {"a": 3.726, "c": 12.346}, "sites": [["Hf", "2b", "1/3", "2/3", 0], ["Ti", "2b", "1/3", "2/3", 0.2654], ["As", "2a", 0, 0, 0.3748], ["As", "2b", "1/3", "2/3", 0.637]], "relaxed_in": "r²SCAN", "before_relaxation": {"source": "a calculated one from the Open Quantum Materials Database", "space_group": "P6_3mc", "cell": {"a": 3.729, "c": 12.398}, "sites": [["Hf", "2b", "1/3", "2/3", 0], ["Ti", "2b", "1/3", "2/3", 0.2657], ["As", "2a", 0, 0, 0.3743], ["As", "2b", "1/3", "2/3", 0.6381]]}}, "values": {"formation_energy_eV_per_atom": -1.106, "energy_above_hull_meV_per_atom": 0, "cohesive_energy_eV_per_atom": 5.3, "band_gap_eV": 0.0, "states_at_fermi_level_per_eV_per_atom": 0.39, "unenhanced_sommerfeld_coefficient_mJ_per_K2_per_mol_of_atoms": 0.93, "density_g_per_cm3": 8.42, "volume_Å3_per_atom": 18.55, "magnetic_order": "none", "formation_energy_with_spin_orbit_eV_per_atom": -1.107, "band_gap_with_spin_orbit_eV": 0.0, "states_at_fermi_level_with_spin_orbit_per_eV_per_atom": 0.39, "dimensions_of_bonding": 3, "is_polar": true, "nearest_neighbours_Å": {"Ti–As": 2.54, "Hf–As": 2.65}, "neighbours": {"Hf": "6 As (3 at 2.65 and 3 at 2.74 Å), 4 Ti (1 at 3.28 and 3 at 3.61 Å) and 6 Hf at 3.73 Å [HfAs₆ octahedron, angles 86 to 92°]", "Ti": "6 As (3 at 2.54 and 3 at 2.67 Å) and 4 Hf (1 at 3.28 and 3 at 3.61 Å) [TiAs₆ octahedron]", "As1": "3 Ti at 2.54 Å and 3 Hf at 2.65 Å", "As2": "3 Ti at 2.67 Å and 3 Hf at 2.74 Å"}, "shortest_distances_of_other_pairs_Å": {"Ti–Ti": 3.73}, "lowest_mixture_of_other_formulas": [{"formula": "HfAs", "space_group": "P6_3/mmc", "share_of_atoms": 0.5, "formation_energy_eV_per_atom": -1.151, "structure_is_from": "the Materials Project"}, {"formula": "TiAs", "space_group": "P6_3/mmc", "share_of_atoms": 0.5, "formation_energy_eV_per_atom": -1.06, "structure_is_from": "the Materials Project"}], "energy_above_that_mixture_meV_per_atom": -1}, "notes_on_the_results": {"notes": ["Through its 6 As, Hf shares a face with 1 Ti, edges with 6 Hf and 3 Ti, and corners with 9 Ti. Through its 6 As, Ti shares a face with 1 Hf, edges with 3 Hf and 6 Ti, and corners with 9 Hf.", "The relaxed crystal is itself among the listed phases, one from OQMD.", "No lower state came from starting with parallel or opposed spins."]}, "run_times": {"relaxation_and_ground_state": ["The learned potential PET-MAD, first guess at the structure, which DFT may not use (8 atoms): 16 s on 4 vCPUs (AMD EPYC).", "r²SCAN single point, 8 runs (8 atoms): from 10 s (300 k-points, light settings) to 23 s (300 k-points, spin-polarised, light settings) on 4 vCPUs (AMD EPYC), summing to 2.1 min.", "r²SCAN single point, 3 runs (16 atoms, spin-polarised, light settings): from 20 s (200 k-points) to 27 s (150 k-points) on 16 vCPUs (AMD EPYC), summing to 72 s.", "r²SCAN relaxation (8 atoms, 300 k-points, 4 steps): 18 s on 4 vCPUs (AMD EPYC).", "r²SCAN single point with band energies (8 atoms, 484 k-points, bands at 144 k-points): 36 s on 4 vCPUs (AMD EPYC).", "r²SCAN single point with density of states (8 atoms, 192 k-points, 1,536-point k-mesh for the density of states): 20 s on 4 vCPUs (AMD EPYC).", "r²SCAN+SOC single point with density of states (8 atoms, 192 k-points, 1,536-point k-mesh for the density of states): 29 s on 16 vCPUs (AMD EPYC).", "Together these used 41 vCPU-minutes."]}}